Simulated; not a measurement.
{"formula": "BaZnP2O7", "space_group": "P-1", "property": "point defect", "of": {"defect": "Li on Zn's site"}, "method": {"name": "r²SCAN supercell at one k-point, searched from several starting structures in PBEsol, corrected for its size, and set against HSE06's band edges", "program": "VASP 6.6.1, with our DFT code for the band edges and the permittivity, and pydefect 0.10.1 for the correction", "known_error": "Twenty-four acceptors' levels were 0.26 eV from measured ones on average, and mostly too deep, and localised holes were up to 0.8 eV too deep; formation energies were 0.5 eV off for Schottky and Frenkel pairs, nearly all in halides, and a like calculation of neutral oxygen vacancies was 0.8 eV off."}, "notes": ["Charges from +1 to −1 were calculated, in a supercell of 88 atoms whose images lie 10.3 Å apart. There, at one mean-value k-point, away from Γ, VASP relaxed eight defect structures with PBEsol, and then, with r²SCAN, the best at each charge that the defect held. A relaxation stops, often at its first step in the second functional, once it is predicted to gain under 4 meV more in the first or 8 meV in the second, and that gain is counted. One that runs out of steps may have up to 50 meV left. The size correction (after Kumagai and Oba) uses a static permittivity of 7.0 to 10.5 by axis.", "The remaining notes are on the crystal's structure and ground state.", "The gap in r²SCAN is typically 20 to 30% too narrow, by our tests."], "caution": "Some of these results are doubtful; see the notes after them.", "values": {"host_band_gap_eV": 6.51, "stable_charges": [0, -1], "further_charges_may_be_stable": true, "transition_levels": [{"charges": "0/-1", "above_valence_band_eV": 1.71, "below_conduction_band_eV": 4.8, "kind": "hole localised at the defect"}], "formation_energy_with_fermi_level_at_valence_band_top_eV": {"0": 0.98, "-1": 2.68}, "formation_energy_with_fermi_level_in_mid_gap_eV": -0.57, "growth_for_these_energies": {"favours_the_defect": "most", "chemical_potentials_from_elements_at_0_K_eV": {"Li": -3.73, "Zn": -3.14}, "in_equilibrium_with": ["O₂ gas at 1000 K and 1 bar", "solid BaP₂O₆ from the Materials Project", "solid Li₂BaP₂O₇ from the Materials Project"]}, "unpaired_electrons": {"0": 1, "-1": 0}, "capture_of_a_carrier": {"charge_before": 0, "captures": "electron", "zero_phonon_line_eV": 4.8, "relaxation_energy_eV": 1.41, "mean_phonon_energy_meV": 76, "huang_rhys_factor": 18.6, "classical_barrier_to_nonradiative_capture_eV": 2.04, "emission_peak_if_radiative_eV": 3.39, "emission_width_at_300_K_eV": 0.81}}, "structure": {"cell": {"a": 5.311, "b": 7.357, "c": 7.595, "alpha": 102.57, "beta": 92.5, "gamma": 94.11}, "sites": [["Ba", "2i", 0.2018, 0.2765, 0.4317], ["Zn", "2i", 0.2007, 0.1119, 0.8946], ["P", "2i", 0.2972, 0.7689, 0.2855], ["P", "2i", 0.2949, 0.6887, 0.8998], ["O", "2i", 0.0677, 0.8857, 0.2974], ["O", "2i", 0.1112, 0.8447, 0.9061], ["O", "2i", 0.2153, 0.5218, 0.7534], ["O", "2i", 0.2702, 0.6275, 0.0901], ["O", "2i", 0.2951, 0.6521, 0.426], ["O", "2i", 0.4315, 0.2311, 0.1031], ["O", "2i", 0.4559, 0.1087, 0.7033]], "relaxed_in": "r²SCAN", "starting_structure": "a measured one from the Crystallography Open Database"}, "ground_state": {"method": "r²SCAN", "program": "our DFT code", "energy_above_hull_meV_per_atom": 0, "magnetic_order": "none"}, "notes_on_the_results": {"notes": ["Aligned by the mean electrostatic potential, HSE06's valence-band top lies 0.87 eV below r²SCAN's, and its conduction-band bottom 0.40 eV above r²SCAN's, whose gap is 5.24 eV with the supercell's settings. Unless it is said below, a deep level stays put while those edges move, so its depth changes by that edge's shift.", "At the level (0/−1) the hole is localised on a pair of O that were 2.56 Å apart. Its energy is taken from the orbital that it empties, in the distorted cell with that orbital filled, since r²SCAN would spread it out, and moves with the valence-band top from r²SCAN to HSE06. It isn't known whether the defect can turn positive, since no starting structure put a second hole into the first one's distortion.", "At a charge of −1, it has 5 O at 2.02 to 2.38 Å, where Zn had 5 O at 1.96 to 2.28 Å. At a charge of 0 the defect has the localised hole. It is shared by two O, which close from 2.56 to 2.35 Å and hold 54% and 37% of its orbital.", "At a charge of 0 the defect can capture an electron from the conduction-band bottom, which frees 4.80 eV. The atoms then move, by 3.9 amu^½ Å in mass-weighted distance, and give 1.41 eV to phonons, so the emission peaks at 3.39 eV. Of that relaxation, 0.42 eV is the correction for the cell's size, mostly for the ions' polarisation beyond it. The motion and its forces are only those within the cell. By the forces that set off that motion, the phonons' mean energy is 76 meV, and so the Huang–Rhys factor is 19. That makes the band 0.77 eV wide at half its height in the cold, and 0.81 eV at 300 K. The two states' parabolas cross 2.0 eV up, which is the classical barrier to capture without light. Any error in HSE06's gap passes into these energies. Stiff modes rule the phonons' mean energy, so the Huang–Rhys factor is a lower bound. The electron is taken from its band's edge, though by this method it first traps itself in this crystal, by 0.44 eV, which would lower the zero-phonon line by as much. In our tests in GaN, this method's emission peaks were 0.15 to 0.9 eV too low.", "By this method a hole also traps itself in the perfect crystal, by 0.73 eV, so no more than the rest of its depth binds it to the defect.", "O₂ is taken as no richer than at 1000 K and 1 bar, and all else is at 0 K. With the Fermi level less than 3.82 eV below the conduction-band bottom its energy is below zero, so it would form until it had pushed the Fermi level back.", "Only the nearest neighbours are listed, so longer bonds may be left out. HSE06 often makes so wide a gap too narrow, by a few tenths of an eV or, in the widest, by over 2 eV, so levels may lie further from one edge or both than is given, and one just inside the true gap may be missed. The edges' error also passes into the formation energies of charged states, and of those with a shallow or localised carrier."]}, "run_times": {"this_property": ["Our DFT code, r²SCAN single point (22 atoms, 36 k-points): 15 s on 4 vCPUs (AMD EPYC).", "Our DFT code, HSE06 single point with band energies (22 atoms, 24 k-points, bands at 1 k-point): 89 s on 16 vCPUs (AMD EPYC).", "Our DFT code, r²SCAN single point with band energies (22 atoms, 72 k-points, bands at 4 k-points): 10 s on 16 vCPUs (AMD EPYC).", "Our DFT code, r²SCAN DFPT Γ-point phonons, permittivity and Born charges with their ground state (22 atoms, 36 k-points, further k-points of its own for the field's response): 50 s on 16 vCPUs (AMD EPYC).", "pydefect, finite-size charge corrections, 16 runs: 2 to 4 s each on 4 vCPUs, summing to 38 s.", "Its runs, timed or not, include those on the perfect crystal, and any on an element, but not those behind its hull of competing phases."]}}